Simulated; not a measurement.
{"formula": "MgRh2Si2", "space_group": "I4/mmm", "property": "optical response and colour of a metal", "method": {"name": "r²SCAN", "program": "dft", "known_error": "In our tests on 21 metals, its reflectance near 633 nm missed the measured one by 4 percentage points in the median, but by 19 to 28 in copper, TiN and AuAl₂, and in an earlier test by 38 in VN."}, "notes": ["The spectrum is that of independent particles, without local fields or spin–orbit coupling. The free electrons' damping isn't calculated, but taken as 0.1 eV. The transitions between bands are smeared by 0.1 eV, and their lifetimes, which would smooth peaks and dips, are left out.", "A reflectance is a flat surface's at normal incidence, and the colour is that of its mirror reflection in daylight. They and ε are means over polarisations. The film is free-standing and has that mean ε, and the sunlight is AM1.5G. The sphere is far smaller than the wavelength, and a value for a range is a mean over photon energy.", "The lowest plasmon is taken as the first energy at which ε₁ rises through zero with an ε₂ under 2, or under 5 if that zero is sharp. The strongest peak of energy loss can lie far higher. Over 8 eV ε₁ often grazes zero, so the plasmon can be many eV wide, and another zero could have counted. Its energy hasn't been tested against measurement."], "values": {"unscreened_plasma_energy_of_free_electrons_eV": 5.02, "least_unscreened_plasma_energy_over_polarisations_eV": 4.59, "polarisation_of_plasmon_and_onset": "along c", "lowest_plasmon_eV": 17.75, "interband_onset_eV": null, "reflectance_percent": {"450 nm": 50, "550 nm": 56, "633 nm": 54, "650 nm": 53}, "permittivity_at_633_nm": {"ε1": 4.4, "ε2": 21}, "interband_ε2": {"0.5 eV": 25, "0.75 eV": 26, "1 eV": 26, "1.25 eV": 19, "1.5 eV": 14, "2 eV": 22, "3 eV": 9.5, "5 eV": 7.8}, "colour_CIELAB": {"L*": 80, "a*": -2, "b*": 5, "C*": 6}, "sunlight_absorbed_by_an_opaque_piece_percent": 43, "daylight_through_a_10_nm_film_percent": 22, "width_of_hyperbolic_range_eV": 0.0, "absorption_of_a_small_sphere_in_water_um2_per_um3": {"400 to 700 nm": 18, "700 to 1350 nm": 6.5}, "mean_interband_ε2_from_800_to_2500_nm": 22}, "structure": {"cell": {"a": 4.02, "c": 9.619}, "sites": [["Mg", "2a", 0, 0, 0], ["Rh", "4d", 0, 0.5, 0.25], ["Si", "4e", 0, 0, 0.3781]], "relaxed_in": "r²SCAN", "starting_structure": "a calculated one from the Alexandria database"}, "ground_state": {"method": "r²SCAN", "program": "dft", "energy_above_hull_meV_per_atom": 33, "magnetic_order": "none"}, "notes_on_the_results": {"notes": ["The free electrons' plasma energy is 5.02 eV (4.6 across c and 5.8 along c). The plasmon is given for light polarised along c, where the crystal conducts best. That polarisation's ε₁ first rises through zero at 2.75 eV, but with an ε₂ of 7.9 that is too damped to count as a plasmon. The lowest zero that is sharp, or has little loss, is the plasmon at 17.75 eV.", "Up to 8 eV, the mean ε₂ of the transitions between bands has local peaks of 27 at 0.8 eV and 22 at 2.0 eV. For light polarised along c, the ε₂ of the transitions between bands is already over 1 at 0.3 eV, the lowest energy that is looked at, so no onset is given. A clear window, in which it stays under 1 just above the plasmon, is looked for only where the plasmon lies under 5 eV.", "At 633 nm, by axis, ε is 9.6 + 24i across c and −6.0 + 17i along c. Depending on the polarisation, it reflects 52% across c and 59% along c, a contrast of 7 points.", "The absorption of a small sphere of it in water has no strong, clear peak between 0.5 and 5 eV, but rises to 58 μm² per μm³ by 5 eV. The sphere's plasmon needs ε₁ near −3.5 and a small ε₂.", "From 4.02 eV to 5.56 eV, ε₁ is negative for one polarisation and positive for another, and that is the widest of several such stretches. But to count as hyperbolic it has to be larger in size than ε₂ in both, and no such range is 0.05 eV wide. Within that stretch it comes nearest at 4.24 eV, where ε is −2.3 + 10i across c and 2.0 + 8.8i along c."]}, "run_times": {"this_property": ["r²SCAN single point with independent-particle optics (5 atoms, 864 k-points, 62 bands, k·p interpolation between the k-points): 53 s on 4 vCPUs (AMD EPYC)."]}}